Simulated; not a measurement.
{"formula": "PbB4O7", "space_group": "Pmn2_1", "property": "point defect", "of": {"defect": "interstitial Pb"}, "method": {"name": "HSE06 supercell at one k-point, with the atoms held where r²SCAN left them after a search in PBEsol, and corrected for its size", "program": "VASP 6.6.1, with our DFT code for the band gap and the permittivities, and pydefect 0.10.1 for the correction"}, "notes": ["Charges from +4 to 0 were calculated, in a supercell of 120 atoms whose images lie 9.6 Å apart. There, at one mean-value k-point, away from Γ, VASP relaxed twelve defect structures with PBEsol, and then, with r²SCAN, the best at each charge that the defect held. A relaxation stops, often at its first step in the second functional, once it is predicted to gain under 4 meV more in the first or 8 meV in the second, and that gain is counted. One that runs out of steps may have up to 50 meV left. The size correction (after Kumagai and Oba) uses a static permittivity of 12 to 22 by axis.", "Each charge's spin was chosen at a k-point that splits degenerate levels, and in PBEsol unless another came close there, so a higher one may be the true one. Only its likeliest places were calculated, so a lower one may have been missed. Only the nearest neighbours are listed, so longer bonds may be left out.", "In such a compound of Pb, HSE06's gap may be too wide as well as too narrow, and the levels' depths err with it.", "The remaining notes are on the crystal's structure and ground state.", "The gap in r²SCAN is typically 20 to 30% too narrow, by our tests.", "With spin–orbit coupling a gap in r²SCAN is usually too narrow, so it needn't be nearer the real one than the gap without."], "caution": "Some of these results are doubtful; see the notes after them.", "structure": {"cell": {"a": 10.858, "b": 4.46, "c": 4.249}, "sites": [["Pb", "2a", 0, 0.1962, 0], ["B", "4b", 0.1221, 0.6741, 0.4926], ["B", "4b", 0.2485, 0.8233, 0.9653], ["O", "2a", 0, 0.7641, 0.3852], ["O", "4b", 0.1367, 0.7304, 0.8245], ["O", "4b", 0.1446, 0.3609, 0.419], ["O", "4b", 0.2194, 0.872, 0.3197]], "relaxed_in": "r²SCAN", "starting_structure": "a measured one from the Crystallography Open Database"}, "values": {"host_band_gap_eV": 5.63, "stable_charges": [4, 2, 1, 0], "further_charges_may_be_stable": true, "transition_levels": [{"charges": "+4/+2", "above_valence_band_eV": 0.92, "below_conduction_band_eV": 4.7}, {"charges": "+2/+1", "above_valence_band_eV": 3.53, "below_conduction_band_eV": 2.1}, {"charges": "+1/0", "above_valence_band_eV": 3.88, "below_conduction_band_eV": 1.75}]}, "ground_state": {"method": "r²SCAN", "program": "our DFT code", "energy_above_hull_meV_per_atom": 0, "magnetic_order": "none"}, "notes_on_the_results": {"notes": ["VASP then ran HSE06 on five of the defect's structures and on the perfect cell, with the atoms held. Those are the states that were stable in r²SCAN or might become so, and the hybrid hasn't tested any other charge. The valence-band top is the perfect cell's highest level, moved by r²SCAN's step from its k-point to the true top, and the gap of 5.6 eV is HSE06's by our DFT code. These values leave out spin–orbit coupling, which narrows the ground state's gap by 0.58 eV.", "As the Fermi level rises through the gap, the defect's charge goes from +4 to +2, then +1, then 0. (+4/+2) lies 0.92 eV above the valence-band top and 4.70 eV below the conduction-band bottom. It takes more than one electron at once (negative U), and there the charge +3 lies 0.14 eV higher. (+2/+1) lies 3.53 eV above the valence-band top and 2.10 eV below the conduction-band bottom. (+1/0) lies 3.88 eV above the valence-band top and 1.75 eV below the conduction-band bottom. No negative state was found to be stable in the gap.", "Counting from the valence-band top, the study from r²SCAN's energies, in the same gap, has (+4/+2) at 0.92 eV; (+2/+1) at 3.59 eV; (+1/0) at 4.01 eV.", "At a charge of +2, it has 4 O at 2.23 to 2.68 Å and 2 B at 2.71 Å, and 2 Pb atoms have moved 0.7 Å away from it. At a charge of +1, with one unpaired electron and 71% of the atoms' spin on three Pb, it has 6 O at 2.24 to 2.72 Å and 1 B at 2.73 Å, and one Pb atom has moved 0.8 Å away from it. At a charge of 0, it has 6 O at 2.24 to 2.69 Å and 1 Pb at 2.73 Å, and one Pb atom has moved 1.1 Å away from it. At a charge of +4, it has 4 O at 2.04 to 2.31 Å, and one Pb atom has moved 1.3 Å away from it.", "No run was made at a negative charge, since the search stops where PBEsol shows no level of the defect's own for more electrons, so such a state isn't ruled out."], "on_the_method": {"known_error": "This sort of defect wasn't checked systematically, but donors' levels deeper than 0.1 eV were 0.3 eV from measured ones on average, and anion vacancies' 0.5 eV."}}, "run_times": {"this_property": ["Our DFT code, r²SCAN single point (24 atoms, 60 k-points): 11 s on 4 vCPUs (AMD EPYC).", "Our DFT code, HSE06 single point with band energies (24 atoms, 36 k-points, bands at 3 k-points): 42 s on 16 vCPUs (AMD EPYC).", "Our DFT code, r²SCAN single point with band energies (24 atoms, 147 k-points, bands at 4 k-points): 23 s on 4 vCPUs (Intel Xeon).", "Our DFT code, r²SCAN DFPT Γ-point phonons, permittivity and Born charges with their ground state (24 atoms, 60 k-points, further k-points of its own for the field's response): 50 s on 16 vCPUs (AMD EPYC).", "pydefect, finite-size charge corrections, 18 runs: 1 to 3 s each on 4 vCPUs (AMD EPYC), summing to 28 s.", "Its runs, timed or not, include those on the perfect crystal, and the semilocal search for the defect's structures."]}}